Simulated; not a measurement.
{"formula": "Li3Ca2IrO6", "space_group": "C2/m", "property": "Bader charges", "method": {"name": "r²SCAN, with Bader's analysis of the density", "program": "our DFT code", "known_error": "In our tests on over 100 crystals, our DFT code's and VASP's mean charges of an element differed by 0.01 e in the median, and by about 0.3 e at most, in perchlorates, where our DFT code's match a calculation with all the electrons."}, "notes": ["Sites are numbered by element in the order of the structure's list, and are given only where an element's atoms differ by 0.05 e or more.", "A range is over the atoms of one site, which the magnetic order or its distortion makes unlike.", "A Bader charge is not an oxidation state: in a salt it's usually smaller, and in an alloy it also counts how the atoms share the space.", "Our own script averages the atoms' charges, and gives any maximum of the density on a bond between two like atoms of a non-metal or metalloid to those atoms.", "The values leave out spin–orbit coupling.", "The remaining notes are on the crystal's structure and ground state.", "The magnetic orders were compared without spin–orbit coupling, which is strong on Ir, and can change which is lowest.", "r²SCAN can choose the wrong magnetic order, or give one to a crystal that really has none."], "caution": "The crystal's structure or ground state is in some doubt; see the notes after the results.", "values": {"mean_charges_e": {"Li": 0.9, "Ca": 1.55, "Ir": 1.9, "O": -1.28}, "charges_of_unlike_sites_e": {"O1": -1.32, "O2": {"from": -1.3, "to": -1.23}}, "mean_basin_volumes_Å3": {"Li": 3.3, "Ca": 11.3, "Ir": 11.6, "O": 15.1}}, "structure": {"cell": {"a": 5.462, "b": 9.933, "c": 5.22, "beta": 108.15}, "sites": [["Li", "2a", 0, 0, 0], ["Li", "4g", 0, 0.3769, 0], ["Ca", "4h", 0, 0.1682, 0.5], ["Ir", "2d", 0, 0.5, 0.5], ["O", "4i", 0.2676, 0, 0.7376], ["O", "8j", 0.2102, 0.3587, 0.7382]], "relaxed_in": "r²SCAN", "starting_structure": "a guess, made by putting other elements into a structure that a learned potential had relaxed, and scaling its cell"}, "ground_state": {"method": "r²SCAN", "program": "our DFT code", "energy_above_hull_meV_per_atom": 49, "magnetic_order": "ferromagnetic", "kind_of_order_is_decided_in_this_method": false}, "notes_on_the_results": {"notes": ["The remaining notes are on the crystal's structure and ground state.", "The magnetic order is undecided, since an order that lay near or below parallel spins in rougher runs has no final run on this structure.", "A distortion to a lower symmetry strains the crystal by up to 0.7% and shifts atoms by up to 0.05 Å, which is averaged out in the structure that is given.", "Without a U, the gap in r²SCAN of a compound with moments on an open d shell can be several times too narrow.", "By the formula's charges, its Ir has four 5d electrons, and in an octahedron spin–orbit coupling usually leaves such an ion with no moment (J = 0). So the real crystal may well have no moments on Ir, and no order of them. In our tests K₂OsBr₆ and Ba₂YIrO₆ kept their moments even with the coupling, though both are really non-magnetic (Warzanowski et al., doi:10.1103/PhysRevB.108.125120, 2023; and Hammerath et al., arXiv:1707.06027, 2017)."]}, "run_times": {"this_property": ["Our DFT code, r²SCAN single point with Bader charges (24 atoms, 384 k-points, spin-polarised): 2.9 min on 16 vCPUs (Intel Xeon)."]}}